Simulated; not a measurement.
{"formula": "PtVO4", "space_group": "I4_1md", "property": "electronic permittivity and Born charges", "method": {"name": "HSE06 perturbation theory, with the ions held, on the structure from r²SCAN, in its magnetic order and averaged over that order's domains", "program": "dft", "known_error": "In our tests of HSE06 on 15 magnetic insulators, beside four in which it gave no value or didn't finish, the electronic permittivity was typically 6% from the measured one, and no crystal's mean error was much over 10%, except in two compounds of Eu, whose values were 20 and 51% too high."}, "notes": ["The indices and the reflectance, at normal incidence, hold well below the gap and above the vibrations, and the polarisability is by Clausius and Mossotti's relation. A single permittivity is a mean over directions, and the single index and the reflectance follow from the mean electronic permittivity. The principal indices are listed lowest first, and the birefringence is their spread.", "Tensors have x along a and y in the plane of a and b, and a Born tensor is that of the atom at its site's listed position, with a row for each direction of the field. An element's sites are numbered in the structure's order.", "The structure's stability wasn't tested in HSE06.", "The values leave out spin–orbit coupling.", "The remaining notes are on the crystal's structure and ground state.", "r²SCAN can choose the wrong magnetic order, or give one to a crystal that really has none."], "caution": "Some of these results are doubtful; see the notes after them.", "values": {"electronic_permittivity": 8.09, "refractive_index": 2.84, "principal_refractive_indices": [2.769, 2.769, 2.989], "birefringence": 0.22, "reflectance_below_the_gap": 0.23, "electronic_polarisability_Å3_per_formula_unit": 10.4, "electronic_permittivity_tensor": [[7.67, 0, 0], [0, 7.67, 0], [0, 0, 8.93]], "born_charges_e": [{"site": "Pt", "mean": 3.09, "tensor": [[2.07, 0, 0], [0, 3.77, 0], [0, 0, 3.42]]}, {"site": "V", "mean": 6.4, "tensor": [[4.67, 0, 0], [0, 7.84, 0], [0, 0, 6.71]]}, {"site": "O1", "mean": -2.75, "tensor": [[-0.93, 0, 0], [0, -4.41, -0.42], [0, -0.14, -2.91]]}, {"site": "O2", "mean": -1.99, "tensor": [[-0.78, 0, 0], [0, -3.05, 0.33], [0, 0.21, -2.15]]}]}, "structure": {"cell": {"a": 6.37, "c": 6.118}, "sites": [["Pt", "4a", 0, 0, 0], ["V", "4a", 0, 0, 0.4966], ["O", "8b", 0, 0.3026, 0.5043], ["O", "8b", 0, 0.3102, 0.9894]], "relaxed_in": "r²SCAN", "starting_structure": "a calculated one from the Open Quantum Materials Database"}, "ground_state": {"method": "r²SCAN", "program": "dft", "energy_above_hull_meV_per_atom": 37, "magnetic_order": "antiferromagnetic"}, "notes_on_the_results": {"notes": ["Where the gap without exact exchange is narrow or closed, as it is here, HSE06's electronic permittivity can be far off.", "The remaining notes are on the crystal's structure and ground state.", "Without a U, the gap in r²SCAN of a compound with moments on an open d shell can be several times too narrow."]}, "run_times": {"this_property": ["HSE06 single point (24 atoms, 32 k-points, spin-polarised): 70 s on 16 vCPUs (AMD EPYC).", "HSE06 DFPT permittivity and Born charges with their ground state (24 atoms, 32 k-points, further k-points of its own for the field's response, spin-polarised): 12 min on 32 vCPUs (AMD EPYC).", "Together these used 6.6 vCPU-hours."]}}